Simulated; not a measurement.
{"formula": "V2MoTe6", "space_group": "C2/m", "property": "magnetocrystalline anisotropy and orbital moments", "method": {"name": "r²SCAN with spin–orbit coupling, in the projected form, by second variation, summed by tetrahedra", "program": "dft", "known_error": "On 20 ferromagnetic metals in our tests, given their measured structures and orders, it had the measured easy direction for 16 and the anisotropy constant within a factor of two for 10, but another order can reverse its sign. r²SCAN has no unique form for spins that can tilt. On 60 random magnets with small cells, in the DFT code but with smearing, older PAW data and coarser k-meshes, the spin–orbit part in its multicollinear form, which we trust less, differed from the projected form's by a median of 21%, and had the other sign for 6. In the projected form, second variation came within 10% of self-consistent runs for 56 of the 58 of those that had both."}, "notes": ["The anisotropy is for 0 K, and includes the dipolar energy. We haven't tested the orbital moments against measurements.", "An element's sites are numbered as they come in the structure.", "The remaining notes are on the crystal's structure and ground state.", "r²SCAN+rVV10 can give a metal moments that are too large, or that the real one lacks, and can choose the wrong order."], "caution": "The crystal's structure or ground state is in some doubt; see the notes after the results.", "structure": {"cell": {"a": 17.423, "b": 3.571, "c": 8.149, "beta": 113.23}, "sites": [["V", "4i", 0.3482, 0, 0.6988], ["Mo", "2a", 0, 0, 0], ["Te", "4i", 0.1687, 0, 0.0764], ["Te", "4i", 0.1729, 0, 0.5685], ["Te", "4i", 0.495, 0, 0.2528]], "relaxed_in": "r²SCAN+rVV10", "starting_structure": "a calculated one from the Alexandria database"}, "values": {"anisotropy_constant_MJ_per_m3": 0.73, "anisotropy_energy_meV_per_magnetic_atom": 0.53, "easy_axis": "b", "hard_axis": "[−0.15 0 1]", "direction_is_clear_of_the_k_point_error": true, "orbital_moments_μB": {"spins along b": {"V": 0.009, "Te1": 0.007, "Te2": 0.006, "Te3": 0.001}, "spins along [0.73 0 1]": {"V": -0.006, "Te1": 0.005, "Te2": 0.009, "Te3": 0.003}}}, "ground_state": {"method": "r²SCAN+rVV10", "program": "dft", "energy_above_hull_meV_per_atom": 122, "magnetic_order": "antiferromagnetic"}, "notes_on_the_results": {"notes": ["In the calculated order, spins are parallel out to 3.57 Å, and opposed in all of the V–V pairs at 4.08 Å and in all at 5.62 Å. The real crystal's pattern can be another.", "Spin–orbit coupling is added to the collinear state by second variation. In r²SCAN the spin moments within atomic spheres are V ±1.30, Te1 ±0.07, Te2 ±0.04, Te3 ±0.03 μB.", "The easiest direction is b. Spins along [0.73 0 1] cost 0.53 meV per magnetic atom more, and along [−0.15 0 1], the hardest, 1.46. The barrier between the first two is K = 0.73 MJ/m³, to within about 0.07 from the k-points and how they are summed.", "In meV per magnetic atom, the energy along [0.73 0 1] less that along b is made of +0.42 from spin–orbit coupling in second variation with smearing, +0.11 from removing the smearing and +0.01 from the dipolar fields between the atoms (without a sample's shape). Half the change in each element's spin–orbit energy is V −0.05, Mo −0.09, Te +0.55. That splits what two elements cause together equally between them, and would add up to the first part if second order were exact.", "Orbital moments are means over a site's atoms, projected on orthogonalised (Löwdin) atomic orbitals, in second variation, and positive where parallel to the atom's spin.", "The dipolar part is summed over the spin density of the run without spin–orbit coupling. It leaves out each atom's field on itself, taking an atom to be all the points that lie nearest to it.", "In its projected form, r²SCAN sees the spin density only along the direction that is being tested, so a tilt of the spins away from that direction has no exchange field.", "The finest k-mesh has 6,075 points. The directions' energies are summed on it by tetrahedra, which have no smearing but converge more slowly with the k-mesh. The density, the spin and orbital moments and the elements' shares have a Gaussian smearing of 0.1 eV. The PAW data and the cutoff, of 495 eV, are the defaults of the DFT code.", "The remaining notes are on the crystal's structure and ground state.", "Against the structure on which the magnetic orders were first compared, the lowest one's relaxation shifts atoms by up to 0.11 Å.", "The ground state's bands, in r²SCAN+rVV10, touch or overlap only slightly, and that functional can close a real gap."]}, "run_times": {"this_property": ["r²SCAN single point (9 atoms, 225 k-points, spin-polarised): 3.0 min on 8 vCPUs (Intel Xeon).", "NumPy and SciPy, dipolar sum over the spin density: 5 s on 8 vCPUs (Intel Xeon).", "r²SCAN single point with force-theorem magnetic anisotropy, continued from the converged state, 2 runs (9 atoms, 225 k-points, spin-polarised): 7.3 min (1,800-point k-mesh for the non-self-consistent bands) and 18 min (6,075-point k-mesh for the non-self-consistent bands) on 8 vCPUs (Intel Xeon).", "Together these used 3.8 vCPU-hours."]}}